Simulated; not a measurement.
{"formula": "Ba2Zn4Ga3Al", "space_group": "P-4m2", "property": "plasma frequency and Fermi velocity", "method": {"name": "r²SCAN", "program": "The DFT code and BoltzTraP2 26.3.1", "known_error": "In our tests on 28 metals, its plasma frequencies missed the measured ones by 13% in the median and were mostly too high, most of all in the magnets Fe and FeSn, at 1.7 and 2.6 times the measured."}, "notes": ["BoltzTraP2 interpolated the bands from 594 irreducible k-points. The sums over the Fermi surface are at 300 K, without spin–orbit coupling. The plasma frequency is Drude's, unscreened. All electrons are taken to have one mean free path λ, which isn't calculated. Correlations that make electrons heavier are left out."], "values": {"plasma_frequency_eV": 5.12, "rms_fermi_velocity_1e5_m_per_s": 7.43, "resistivity_times_mean_free_path_1e-16_ohm_m2": 14.4, "lowest_plasma_frequency_eV": 4.35, "highest_plasma_frequency_eV": 5.46, "resistivity_times_mean_free_path_along_best_axis_1e-16_ohm_m2": 12.4, "resistivity_times_mean_free_path_along_worst_axis_1e-16_ohm_m2": 20.9}, "structure": {"cell": {"a": 4.46, "c": 11.062}, "sites": [["Ba", "2g", 0, 0.5, 0.246], ["Zn", "1a", 0, 0, 0], ["Zn", "1b", 0.5, 0.5, 0], ["Zn", "2g", 0, 0.5, 0.6305], ["Ga", "1c", 0.5, 0.5, 0.5], ["Ga", "2g", 0, 0.5, 0.8755], ["Al", "1d", 0, 0, 0.5]], "relaxed_in": "r²SCAN", "starting_structure": "a calculated one from the Alexandria database"}, "ground_state": {"method": "r²SCAN", "program": "dft", "energy_above_hull_meV_per_atom": 39, "magnetic_order": "none"}, "notes_on_the_results": {"notes": ["The plasma frequency is 5.46 eV in the ab plane and 4.35 along c, with a root mean square of 5.12. On their own k-mesh, these sums have 0.40 states per eV and atom at the Fermi level.", "The resistivity times λ is 12.4 × 10⁻¹⁶ Ω m² in the ab plane and 20.9 along c, with a harmonic mean of 14.4."]}, "run_times": {"this_property": ["r²SCAN single point with band energies (10 atoms, 196 k-points, bands at 50 k-points): 23 s on 4 vCPUs (AMD EPYC).", "r²SCAN single point with band energies, 6 runs (10 atoms, 196 k-points): from 13 s (bands at 105 k-points) to 32 s (bands at 594 k-points) on 16 vCPUs (AMD EPYC), summing to 2.2 min.", "BoltzTraP2, band interpolation and Boltzmann transport, 4 runs (10 atoms, 6 bands): from 6 s (50 irreducible k-points) to 9 s (594 irreducible k-points) on 4 vCPUs (AMD EPYC), summing to 30 s.", "Together these used 39 vCPU-minutes."]}}